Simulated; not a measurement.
{"material": "amorphous SiO₂/largely crystalline HfO₂ with an oxide layer of 50% Dy and 50% Sr", "family": "dipole layers between amorphous silica and largely crystalline hafnia", "design": {"dopant": "Dy", "codopant": "Sr", "share": 50}, "added_cations_1e14_per_cm2": {"Dy": 3.63, "Sr": 3.63}, "method": "Learned potentials made this structure. NEP89 quenched the two films, and PET-MAD relaxed them, and then, with every mass set to 25 u, melted the middle of the stack at 5000 K, held it at 3200 K for 4.5 ps, cooled it to 1400 K in 9 ps and then to 100 K, and relaxed it. r²SCAN in our DFT code at 500 eV (PAW, Γ point, dipole correction) then relaxed it for up to 12 steps, towards 0.12 eV/Å. Atoms tagged 0 stayed where the potentials put them, and those tagged 2 moved as one body. The undoped stacks' and crystalline oxides' values were calculated beforehand in our DFT code, with the same PAW files. A threshold shift is the vacuum step of a blank, which is the same stack with a layer of HfO₂, less this stack's. The learned potential is poor for open 4f shells, so it melted Y in place of Dy, and only the DFT relaxation tells the two apart. There Dy is trivalent, with its 4f electrons held in the core, so their levels are left out of the gap.", "check_against_measurements": "This method missed its check: for six elements, differences between mean shifts were 0.32 V off, where 0.25 was allowed and predicting no change gives 0.44. That supports a large change's direction, and not its size. The other quantities are unchecked. Measured with Dy alone, in other stacks: about −0.25 V from a 1 nm cap, of which an unknown share reached the interface (Van Elshocht et al., Journal of Vacuum Science and Technology B 27, 209, 2009). Measured with Sr alone, in other stacks: the most negative of five caps of unknown dose (Kirsch et al., Applied Physics Letters, 2008), whose shifts were 0.25 to 0.6 V in size (Sivasubramani et al., VLSI Symposium 2007).", "limits": "There is no silicon channel, gate metal or fixed charge, and the layer was put at the interface by hand. The potentials have no explicit long-range electrostatics. PET-MAD's energies favour large dipoles more than r²SCAN's do, so it probably exaggerates differences between layers. The slab's free faces can set its gap. The melt's height is fixed by an assumed volume for each oxide, which the added thickness mostly repeats.", "note": "This is one small glass. Its step scatters from glass to glass by 0.6 to 1.2 V, depending on the layer, so only the mean of many is a prediction. A state's shares are as our DFT code divides it among the atoms, and another division would give other shares.", "caution": "Some of these results are doubtful; see the notes after them.", "zero_of_the_shifts": "The blank only adds HfO₂ to HfO₂, which should shift nothing, yet its vacuum step lies 0.26 ± 0.05 V from that of the stack with no layer, for an unknown cause. So the zero of these shifts is unsure by about that much, and those from the blank were mostly more negative than the measured ones.", "threshold_shift_of_all_cells_V": {"mean": -0.905, "standard_error": 0.085, "cells": 127, "mean_from_the_stack_with_no_layer": -0.65}, "r2SCAN": {"vacuum_step_hafnia_less_silica_eV": 0.22, "slab_gap_eV": 3.738, "highest_filled_state_shares": {"O": 0.94, "Si": 0.0, "Hf": 0.01, "Sr": 0.01, "Dy": 0.03}, "lowest_empty_state_shares": {"O": 0.72, "Si": 0.23, "Hf": 0.0, "Sr": 0.02, "Dy": 0.03}, "threshold_shift_V": -1.589, "largest_force_left_eV_per_angstrom": 0.083, "dopants": {"Dy": {"effective_coordination_number": 4.63, "oxygen_bond_angstrom": 2.206, "share_of_its_oxygens_on_Si": 0.31, "share_of_its_oxygens_on_Hf": 0.56}, "Sr": {"effective_coordination_number": 5.47, "oxygen_bond_angstrom": 2.549, "share_of_its_oxygens_on_Si": 0.53, "share_of_its_oxygens_on_Hf": 0.58}}, "Si_O_Si_bridges": 43, "oxygens_on_one_Si": 10, "O_O_bonds": 0}, "structure_from_the_learned_potentials": {"cell_angstrom": [10.5, 10.5, 29.0], "elements": "O O Si O O O O Si Si O O Si O O O Si O O Si Si Si O O Si O O O Si O O Si Si O O O O O Si Si O O O Si Si O O Si O O Si O O O O O O O O O Si O Si Si O O O O Si Si O O Si Hf O O O Hf Hf O O O Hf O Hf O Hf Hf O O Hf Hf O O O O Hf O O O O Hf Hf O Hf Hf O O O O O O O O O Hf Hf Hf Hf O O O O O Hf O O Hf O O O O Hf O O O Hf Hf O O O Hf O O O O O O Sr Sr O Dy O Dy O Dy O Sr Sr O O Dy O", "tags": "100010111010110001101101111100110011101101010001000101011110010100001000112212121111212222222122211212122112112211121222122111111112122211221221111111111111111111", "positions_angstrom": [[9.739, 2.557, 10.63], [0.514, 7.755, 7.981], [7.578, 5.099, 6.02], [5.448, 2.96, 7.374], [9.996, 10.483, 11.059], [6.96, 9.418, 5.802], [9.594, 7.153, 12.154], [9.57, 2.916, 12.239], [2.684, 0.501, 9.454], [1.35, 4.02, 5.435], [2.628, 9.279, 14.332], [0.034, 3.964, 6.42], [1.321, 1.344, 9.63], [4.418, 8.582, 12.399], [3.249, 5.728, 5.665], [6.077, 6.374, 8.273], [7.47, 6.648, 5.446], [9.914, 6.025, 9.803], [10.264, 1.2, 9.976], [3.808, 7.034, 6.43], [5.07, 5.012, 10.674], [5.913, 4.428, 11.885], [5.039, 7.69, 5.601], [8.482, 9.943, 11.245], [1.058, 5.341, 11.744], [7.94, 9.033, 9.975], [7.38, 0.652, 10.793], [3.764, 5.809, 15.601], [6.71, 7.757, 7.706], [0.316, 5.029, 7.611], [6.756, 10.135, 9.583], [3.187, 8.133, 13.383], [4.504, 6.445, 7.804], [2.979, 3.756, 7.506], [8.335, 9.342, 12.75], [3.109, 0.002, 10.934], [8.294, 2.156, 12.848], [4.164, 3.02, 8.331], [9.978, 5.765, 11.416], [7.914, 7.023, 14.23], [4.05, 3.232, 5.183], [1.943, 6.369, 9.539], [5.555, 2.891, 5.767], [8.97, 7.938, 13.454], [9.461, 0.794, 8.614], [3.743, 1.508, 8.739], [9.966, 0.881, 7.084], [5.338, 9.635, 10.14], [0.534, 10.145, 6.771], [2.902, 4.169, 5.915], [2.411, 9.718, 8.511], [5.986, 6.087, 9.853], [6.595, 4.036, 5.255], [3.722, 5.662, 11.304], [0.008, 2.388, 6.807], [5.18, 0.53, 12.503], [3.805, 6.96, 14.381], [3.392, 0.86, 17.778], [2.166, 7.518, 12.22], [0.559, 6.25, 8.622], [9.084, 4.483, 5.854], [4.527, 9.95, 11.548], [1.488, 8.949, 7.425], [4.592, 3.785, 9.697], [8.576, 0.774, 6.274], [6.12, 1.372, 5.592], [6.996, 5.216, 7.555], [7.029, 0.372, 6.528], [2.258, 6.296, 11.143], [2.605, 8.134, 6.539], [6.599, 0.377, 8.153], [6.583, 7.89, 6.082], [1.843, 2.223, 18.073], [7.752, 5.313, 16.408], [6.524, 5.574, 23.809], [1.605, 0.326, 22.003], [4.376, 3.895, 19.669], [2.716, 9.073, 22.285], [8.469, 3.268, 18.067], [9.382, 3.825, 21.805], [5.657, 7.768, 18.479], [1.677, 5.69, 18.244], [2.882, 7.33, 18.174], [9.557, 3.901, 19.632], [4.082, 2.076, 23.774], [9.264, 6.62, 15.999], [0.13, 0.323, 23.39], [4.135, 0.327, 21.809], [9.331, 2.076, 23.765], [2.719, 2.076, 22.294], [7.966, 5.574, 22.281], [9.329, 5.579, 23.761], [6.526, 9.069, 23.81], [2.894, 2.167, 20.118], [1.273, 2.074, 23.817], [5.381, 0.32, 23.394], [4.133, 3.823, 21.81], [5.073, 6.111, 16.503], [3.361, 9.167, 20.152], [6.852, 3.822, 22.002], [4.111, 7.281, 19.698], [5.379, 7.321, 23.388], [3.165, 3.832, 17.994], [5.38, 3.822, 23.395], [7.968, 2.073, 22.287], [8.184, 5.473, 19.801], [1.325, 2.189, 16.13], [1.602, 3.824, 22.004], [5.422, 5.621, 19.751], [5.834, 3.811, 18.027], [9.38, 7.323, 21.798], [6.852, 0.322, 22.0], [0.26, 5.668, 19.871], [10.129, 5.054, 15.217], [6.992, 1.952, 18.637], [0.127, 3.824, 23.393], [7.113, 9.194, 18.066], [2.716, 5.576, 22.288], [1.272, 5.576, 23.811], [9.384, 0.328, 21.803], [0.189, 8.967, 19.499], [4.13, 7.321, 21.804], [6.525, 2.07, 23.814], [4.137, 0.513, 19.7], [5.452, 2.195, 19.968], [8.345, 2.079, 20.25], [9.638, 0.107, 19.74], [5.886, 10.458, 19.004], [2.911, 5.531, 20.1], [6.315, 1.511, 16.81], [8.161, 8.949, 20.118], [0.127, 7.323, 23.385], [0.503, 3.909, 18.074], [1.599, 7.324, 21.993], [4.082, 9.072, 23.76], [7.966, 9.073, 22.28], [6.604, 5.843, 18.036], [8.174, 7.412, 17.85], [6.85, 7.323, 21.992], [1.274, 9.071, 23.81], [9.583, 7.304, 19.495], [9.331, 9.074, 23.755], [4.081, 5.576, 23.765], [6.498, 9.368, 16.2], [0.067, 6.789, 17.59], [0.374, 2.574, 13.094], [9.166, 4.537, 12.086], [1.609, 4.327, 14.116], [3.989, 8.894, 16.556], [9.982, 8.294, 14.663], [7.2, 0.666, 15.045], [4.037, 4.393, 14.842], [9.687, 3.149, 16.278], [6.01, 2.526, 14.413], [6.27, 2.32, 12.266], [8.388, 0.312, 18.183], [6.452, 5.182, 14.24], [0.62, 0.349, 14.436], [2.28, 5.728, 16.186], [0.341, 1.596, 19.212], [4.744, 2.824, 16.315], [9.136, 1.249, 15.449]]}, "structure_after_r2SCAN": {"cell_angstrom": [10.5, 10.5, 29.0], "elements": "O O Si O O O O Si Si O O Si O O O Si O O Si Si Si O O Si O O O Si O O Si Si O O O O O Si Si O O O Si Si O O Si O O Si O O O O O O O O O Si O Si Si O O O O Si Si O O Si Hf O O O Hf Hf O O O Hf O Hf O Hf Hf O O Hf Hf O O O O Hf O O O O Hf Hf O Hf Hf O O O O O O O O O Hf Hf Hf Hf O O O O O Hf O O Hf O O O O Hf O O O Hf Hf O O O Hf O O O O O O Sr Sr O Dy O Dy O Dy O Sr Sr O O Dy O", "tags": "100010111010110001101101111100110011101101010001000101011110010100001000112212121111212222222122211212122112112211121222122111111112122211221221111111111111111111", "positions_angstrom": [[9.695, 2.624, 10.501], [0.514, 7.755, 7.981], [7.578, 5.099, 6.02], [5.448, 2.96, 7.374], [9.994, 10.538, 11.044], [6.96, 9.418, 5.802], [9.568, 7.229, 12.018], [9.489, 2.966, 12.115], [2.685, 0.503, 9.453], [1.35, 4.02, 5.435], [2.656, 9.341, 14.12], [0.034, 3.964, 6.42], [1.329, 1.359, 9.627], [4.418, 8.482, 12.234], [3.249, 5.728, 5.665], [6.077, 6.374, 8.273], [7.47, 6.648, 5.446], [9.895, 6.039, 9.754], [10.266, 1.242, 9.956], [3.808, 7.034, 6.43], [5.045, 5.042, 10.66], [5.906, 4.467, 11.843], [5.039, 7.69, 5.601], [8.487, 9.969, 11.181], [1.023, 5.364, 11.683], [7.98, 9.02, 9.922], [7.372, 0.64, 10.703], [3.756, 5.8, 15.39], [6.71, 7.757, 7.706], [0.316, 5.029, 7.611], [6.768, 10.083, 9.542], [3.155, 8.138, 13.216], [4.504, 6.445, 7.804], [2.979, 3.756, 7.506], [8.297, 9.392, 12.68], [3.162, 0.025, 10.915], [8.185, 2.226, 12.674], [4.164, 3.02, 8.331], [9.949, 5.805, 11.368], [7.882, 7.039, 14.066], [4.05, 3.232, 5.183], [1.961, 6.33, 9.472], [5.555, 2.891, 5.767], [8.933, 7.976, 13.334], [9.461, 0.794, 8.614], [3.743, 1.508, 8.739], [9.966, 0.881, 7.084], [5.344, 9.564, 10.042], [0.534, 10.145, 6.771], [2.902, 4.169, 5.915], [2.411, 9.718, 8.511], [5.964, 6.118, 9.845], [6.595, 4.036, 5.255], [3.677, 5.647, 11.273], [0.008, 2.388, 6.807], [5.294, 0.4, 12.441], [3.738, 6.961, 14.192], [3.434, 0.993, 17.402], [2.106, 7.591, 12.048], [0.559, 6.25, 8.622], [9.084, 4.483, 5.854], [4.574, 9.882, 11.472], [1.488, 8.949, 7.425], [4.6, 3.785, 9.69], [8.576, 0.774, 6.274], [6.12, 1.372, 5.592], [6.996, 5.216, 7.555], [7.029, 0.372, 6.528], [2.229, 6.3, 11.081], [2.605, 8.134, 6.539], [6.599, 0.377, 8.153], [6.583, 7.89, 6.082], [1.813, 2.29, 17.781], [7.815, 5.259, 16.193], [6.504, 5.615, 23.467], [1.585, 0.367, 21.661], [4.373, 3.918, 19.355], [2.696, 9.114, 21.943], [8.456, 3.287, 17.778], [9.362, 3.865, 21.463], [5.69, 7.791, 18.189], [1.688, 5.715, 17.968], [2.909, 7.346, 17.833], [9.555, 3.918, 19.318], [4.062, 2.117, 23.432], [9.29, 6.613, 15.767], [0.11, 0.363, 23.048], [4.115, 0.368, 21.467], [9.31, 2.116, 23.423], [2.699, 2.116, 21.952], [7.946, 5.614, 21.939], [9.309, 5.619, 23.419], [6.506, 9.11, 23.468], [2.866, 2.198, 19.77], [1.253, 2.115, 23.475], [5.361, 0.361, 23.052], [4.112, 3.864, 21.468], [5.088, 6.12, 16.247], [3.358, 9.205, 19.786], [6.831, 3.862, 21.66], [4.118, 7.318, 19.368], [5.359, 7.362, 23.046], [3.144, 3.875, 17.692], [5.36, 3.863, 23.053], [7.948, 2.114, 21.945], [8.158, 5.504, 19.468], [1.302, 2.235, 15.825], [1.582, 3.865, 21.662], [5.412, 5.64, 19.456], [5.814, 3.812, 17.73], [9.36, 7.363, 21.456], [6.832, 0.363, 21.658], [0.238, 5.69, 19.582], [10.124, 5.062, 14.911], [6.975, 1.974, 18.321], [0.107, 3.864, 23.051], [7.132, 9.219, 17.751], [2.696, 5.616, 21.946], [1.252, 5.617, 23.469], [9.364, 0.368, 21.46], [0.176, 9.022, 19.149], [4.11, 7.362, 21.462], [6.505, 2.111, 23.472], [4.126, 0.548, 19.364], [5.432, 2.203, 19.659], [8.324, 2.096, 19.921], [9.619, 0.157, 19.416], [5.847, 10.476, 18.623], [2.902, 5.572, 19.77], [6.333, 1.544, 16.485], [8.154, 8.996, 19.778], [0.107, 7.364, 23.043], [0.488, 3.95, 17.755], [1.579, 7.365, 21.651], [4.062, 9.112, 23.418], [7.946, 9.113, 21.938], [6.644, 5.849, 17.802], [8.184, 7.434, 17.536], [6.83, 7.364, 21.65], [1.254, 9.111, 23.468], [9.591, 7.352, 19.196], [9.311, 9.115, 23.413], [4.06, 5.617, 23.423], [6.515, 9.392, 15.883], [0.078, 6.816, 17.324], [0.293, 2.558, 12.925], [9.103, 4.588, 11.992], [1.635, 4.203, 13.984], [4.069, 8.942, 16.27], [9.98, 8.317, 14.506], [7.158, 0.673, 14.718], [4.037, 4.386, 14.634], [9.629, 3.18, 15.984], [5.886, 2.504, 14.146], [6.168, 2.325, 12.07], [8.384, 0.347, 17.856], [6.479, 5.13, 14.143], [0.584, 0.338, 14.282], [2.254, 5.701, 15.933], [0.307, 1.672, 18.918], [4.653, 2.746, 16.079], [9.092, 1.271, 15.168]]}, "notes_on_the_results": {"known_limit": "Where our DFT code holds a lanthanide's 4f shell in the core, it uses pslibrary's PAW files with an added f projector. That projector was set by agreement with VASP, so a repeat in VASP isn't wholly independent. "}, "run_times": ["melt and quench of 2 cells with the learned potential PET-MAD, 64 runs (162 atoms): 2,756 to 5,917 s each on 4 vCPUs (AMD EPYC, Intel Xeon).", "r²SCAN relaxation in our DFT code, 128 runs (162 atoms): 117 to 657 s each on 16 vCPUs (AMD EPYC, Intel Xeon).", "HSE06 single point in our DFT code, 3 runs (162 atoms): 577 to 1,061 s each on 16 vCPUs (AMD EPYC, Intel Xeon)."]}